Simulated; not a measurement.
{"formula": "AgCrZrS4", "space_group": "P2/m", "property": "orbital make-up of the electronic states", "method": {"name": "r²SCAN, with Löwdin's projections of the states", "program": "our DFT code", "known_error": "In our tests on 61 crystals, our DFT code and VASP agreed within 0.05 eV on a centre and 1 point on a share nine times in ten, but another choice of orbitals often changes a share by 10 to 60% of itself, and typically moves a centre by 0.1 eV, or by 0.3 for an early metal's d and 0.7 for a metal's p."}, "notes": ["Our DFT code projects the states on free atoms' orbitals, made orthogonal by Löwdin's method, and our own script averages over energy, so counts and shares are approximate.", "A shell's centre is the mean energy of the middle 80% of its filled states, over all its element's atoms, and its marks are the means around their 10% and 90% points. Its count includes its share of the bonds, so a formally empty shell has one too.", "The shares of the highest filled and the lowest empty state are means over any states that are degenerate with them. Those within 0.3 eV can differ, since a flatter band nearby can outweigh that state.", "The rest of the states lies in shells that aren't named, such as most elements' outer s, or in no orbital, as between the atoms. Most metals' empty p shells aren't projected on, so their neighbours' counts and shares take in part of that weight.", "The remaining notes are on the crystal's structure and ground state.", "r²SCAN can choose the wrong magnetic order, or give one to a crystal that really has none."], "caution": "The crystal's structure or ground state is in some doubt; see the notes after the results.", "structure": {"cell": {"a": 6.176, "b": 3.613, "c": 6.457, "beta": 91.18}, "sites": [["Ag", "1a", 0, 0, 0], ["Cr", "1c", 0, 0, 0.5], ["Zr", "1h", 0.5, 0.5, 0.5], ["S", "2m", 0.319, 0, 0.2775], ["S", "2n", 0.1568, 0.5, 0.7141]], "relaxed_in": "r²SCAN", "starting_structure": "a calculated one from the Materials Project"}, "values": {"filled_shells": {"Ag 4d": {"electrons_per_atom": 9.8, "centre_eV": -3.34, "lower_mark_eV": -4.7, "upper_mark_eV": -1.6}, "Cr 3d": {"electrons_per_atom": 4.7, "centre_eV": -2.36, "lower_mark_eV": -5.3, "upper_mark_eV": -0.9}, "Zr 4d": {"electrons_per_atom": 2.6, "centre_eV": null, "lower_mark_eV": null, "upper_mark_eV": -1.5}, "S 3p": {"electrons_per_atom": 4.7, "centre_eV": -3.07, "lower_mark_eV": -5.0, "upper_mark_eV": -1.0}}, "shares_within_0.3_eV_of_the_valence_band_top_percent": {"S 3p": 68, "Ag 4d": 19, "Cr 3d": 6, "Zr 4d": 3, "the rest": 4}, "shares_within_0.3_eV_of_the_conduction_band_bottom_percent": {"Zr 4d": 65, "S 3p": 17, "Cr 3d": 5, "Ag 4d": 2, "the rest": 10}, "shares_of_the_highest_filled_state_percent": {"S 3p": 78, "Ag 4d": 19, "the rest": 3}, "shares_of_the_lowest_empty_state_percent": {"Zr 4d": 73, "S 3p": 13, "Cr 3d": 7, "the rest": 8}}, "ground_state": {"method": "r²SCAN", "program": "our DFT code", "energy_above_hull_meV_per_atom": 28, "magnetic_order": "antiferromagnetic"}, "notes_on_the_results": {"notes": ["Part of Zr 4d lies far down, among the s bands, which pull its lower mark down to −10.7 eV, and can pull its centre too, which comes out at −3.91 eV, so neither is given as a value.", "Energies are from the valence-band top, and states are counted down to −12 eV, or −17 for Cr 3d, Zr 4d and S 3p. A shell may have gaps between its marks, so its centre is a mean and needn't be a level. Weight in a distant band can pull a mark far out, and the centre too.", "The remaining notes are on the crystal's structure and ground state.", "Another structure of this formula, one from the Materials Project in space group Imma, lies 23 meV per atom below the crystal.", "Without a U, the gap in r²SCAN of a compound with moments on an open d shell can be several times too narrow."]}, "run_times": {"this_property": ["Our DFT code, r²SCAN single point with density of states (14 atoms, 128 k-points, 630-point k-mesh for the density of states, spin-polarised): 40 s on 16 vCPUs (AMD EPYC)."]}}